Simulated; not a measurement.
{"formula": "Nb2Mn3Co", "space_group": "P6_3/mmc", "property": "plasma frequency and Fermi velocity", "method": {"name": "r²SCAN", "program": "The DFT code and BoltzTraP2 26.3.1", "known_error": "In our tests on 28 metals, its plasma frequencies missed the measured ones by 13% in the median and were mostly too high, most of all in the magnets Fe and FeSn, at 1.7 and 2.6 times the measured."}, "notes": ["BoltzTraP2 interpolated the bands from 1917 irreducible k-points. The sums over the Fermi surface are at 300 K, without spin–orbit coupling, averaged over magnetic domains. The plasma frequency is Drude's, unscreened. All electrons are taken to have one mean free path λ, which isn't calculated. Correlations that make electrons heavier are left out.", "These are the figures of the magnetic order that is given, and can change much with that order.", "The remaining notes are on the crystal's structure and ground state.", "r²SCAN puts the magnetic metals Cr, Fe and Co too low in energy beside many of their compounds, so one that has been made can seem unstable, most of all where that element is among its competing phases.", "r²SCAN can give a metal moments that are too large, or that the real one lacks, and can choose the wrong order."], "caution": "The crystal's structure or ground state is in some doubt; see the notes after the results.", "values": {"plasma_frequency_eV": 2.04, "rms_fermi_velocity_1e5_m_per_s": 1.72, "resistivity_times_mean_free_path_1e-16_ohm_m2": 22.6, "lowest_plasma_frequency_eV": 1.86, "highest_plasma_frequency_eV": 2.36, "resistivity_times_mean_free_path_along_best_axis_1e-16_ohm_m2": 19.3, "resistivity_times_mean_free_path_along_worst_axis_1e-16_ohm_m2": 24.8}, "structure": {"cell": {"a": 4.965, "c": 7.871}, "sites": [["Nb", "4f", "1/3", "2/3", 0.0659], ["Mn", "6h", 0.8306, 0.6612, 0.25], ["Co", "2a", 0, 0, 0]], "relaxed_in": "r²SCAN", "starting_structure": "a calculated one from the Alexandria database"}, "ground_state": {"method": "r²SCAN", "program": "dft", "energy_above_hull_meV_per_atom": 40, "magnetic_order": "antiferromagnetic"}, "notes_on_the_results": {"notes": ["The plasma frequency is 1.86 eV in the ab plane and 2.36 along c, with a root mean square of 2.04. On their own k-mesh, these sums have 0.76 states per eV and atom at the Fermi level.", "The resistivity times λ is 24.8 × 10⁻¹⁶ Ω m² in the ab plane and 19.3 along c, with a harmonic mean of 22.6.", "The remaining notes are on the crystal's structure and ground state.", "In its magnetic order, a distortion strains the crystal by up to 1.3% and shifts atoms by up to 0.05 Å, which is averaged out in the structure that is given."]}, "run_times": {"this_property": ["r²SCAN single point with band energies, 23 runs (24 atoms, 280 k-points, spin-polarised): from 73 s (bands at 143 k-points) to 2.2 min (bands at 239 k-points) on 16 vCPUs (AMD EPYC), summing to 40 min.", "BoltzTraP2, band interpolation and Boltzmann transport, 5 runs (24 atoms): from 4 s (32 bands, 52 irreducible k-points) to 35 s (30 bands, 1,917 irreducible k-points) on 4 vCPUs (AMD EPYC), summing to 61 s.", "Together these used 11 vCPU-hours."]}}